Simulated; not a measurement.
{"formula": "MgCr2Sb2(PO4)4", "space_group": "P-1", "property": "orbital make-up of the electronic states", "method": {"name": "r²SCAN+U (U = 1 eV on Cr), with Löwdin's projections of the states", "program": "our DFT code", "known_error": "In our tests on eleven compounds of Cr to Ni, VASP's U, which acts on other orbitals than our DFT code's, gave the d states 1 to 9 points more of the valence edge, in one made the lowest empty state another band's, and moved the d states' centre up by up to 0.4 eV and the anion's p down by up to 0.6 in the five where those were compared, while another choice of orbitals often changes a share by 10 to 60% of itself."}, "notes": ["Our DFT code projects the states on free atoms' orbitals, made orthogonal by Löwdin's method, and our own script averages over energy, so counts and shares are approximate.", "A shell's centre is the mean energy of the middle 80% of its filled states, over all its element's atoms, and its marks are the means around their 10% and 90% points. Its count includes its share of the bonds, so a formally empty shell has one too.", "What a shell has below the lowest energy that is counted, as in the 2s bands of N, O and F, is left out, so its count can be short.", "Energies are from the valence-band top, and states are counted down to −12 eV, or −17 for Sb 5s. A shell may have gaps between its marks, so its centre is a mean and needn't be a level. Weight in a distant band can pull a mark far out, and the centre too.", "The U lowers the filled states of the shell that it acts on and raises the empty ones, so these figures depend on its size.", "The shares of the highest filled and the lowest empty state are means over any states that are degenerate with them. Those within 0.3 eV can differ, since a flatter band nearby can outweigh that state.", "The rest of the states lies in shells that aren't named, such as most elements' outer s, or in no orbital, as between the atoms. Most metals' empty p shells aren't projected on, so their neighbours' counts and shares take in part of that weight.", "These states are calculated without spin–orbit coupling, which would split Sb 5p.", "The remaining notes are on the crystal's structure and ground state.", "In our tests on oxides, the gap in r²SCAN with a U missed measured ones by 0.5 eV on average, and was about as often too wide as too narrow.", "r²SCAN+U can choose the wrong magnetic order, or give one to a crystal that really has none."], "caution": "The crystal's structure or ground state is in some doubt; see the notes after the results.", "structure": {"cell": {"a": 4.815, "b": 6.451, "c": 11.058, "alpha": 83.92, "beta": 88.45, "gamma": 89.41}, "sites": [["Mg", "1a", 0, 0, 0], ["Cr", "2i", 0.1021, 0.7893, 0.3097], ["Sb", "2i", 0.4928, 0.6674, 0.7808], ["P", "2i", 0.0449, 0.2599, 0.3946], ["P", "2i", 0.4056, 0.1862, 0.8683], ["O", "2i", 0.0876, 0.2291, 0.5284], ["O", "2i", 0.1882, 0.463, 0.3314], ["O", "2i", 0.204, 0.0981, 0.3222], ["O", "2i", 0.2681, 0.738, 0.6319], ["O", "2i", 0.2663, -0.0208, 0.843], ["O", "2i", 0.2802, 0.2349, -0.0101], ["O", "2i", 0.322, 0.3544, 0.7639], ["O", "2i", 0.2727, 0.8257, 0.1344]], "relaxed_in": "r²SCAN+U (U = 1 eV on Cr)", "starting_structure": "a calculated one from the Materials Project"}, "values": {"filled_shells": {"Cr 3d": {"electrons_per_atom": 4.4, "centre_eV": -1.2, "lower_mark_eV": -5.4, "upper_mark_eV": -0.1}, "Sb 5s": {"electrons_per_atom": 1.7, "centre_eV": -7.51, "lower_mark_eV": -11.8, "upper_mark_eV": -1.9}, "Sb 5p": {"electrons_per_atom": 1.4, "centre_eV": -6.03, "lower_mark_eV": -8.8, "upper_mark_eV": -2.4}, "P 3p": {"electrons_per_atom": 1.1, "centre_eV": -7.15, "lower_mark_eV": -8.5, "upper_mark_eV": -4.7}, "O 2p": {"electrons_per_atom": 5.0, "centre_eV": -5.03, "lower_mark_eV": -8.5, "upper_mark_eV": -2.7}}, "shares_within_0.3_eV_of_the_valence_band_top_percent": {"Cr 3d": 81, "O 2p": 12, "Sb 5p": 1, "the rest": 5}, "shares_within_0.3_eV_of_the_conduction_band_bottom_percent": {"Cr 3d": 40, "Sb 5p": 34, "O 2p": 10, "P 3p": 1, "the rest": 15}, "shares_of_the_highest_filled_state_percent": {"Cr 3d": 78, "O 2p": 15, "Sb 5s": 1, "Sb 5p": 1, "the rest": 6}, "shares_of_the_lowest_empty_state_percent": {"Cr 3d": 41, "Sb 5p": 33, "O 2p": 9, "P 3p": 1, "the rest": 16}, "other_spins_edge_below_the_valence_band_top_eV": 1.47, "other_spins_edge_above_the_conduction_band_bottom_eV": 0.09, "top_and_bottom_have_opposite_spins": false}, "ground_state": {"method": "r²SCAN+U", "program": "our DFT code", "energy_above_hull_meV_per_atom": 123, "magnetic_order": "ferromagnetic", "kind_of_order_is_decided_in_this_method": false}, "notes_on_the_results": {"notes": ["The remaining notes are on the crystal's structure and ground state.", "The magnetic order is undecided, since the lowest states are too close to rank with confidence.", "The electrons with a U may settle in several states, and this is the lowest that a search found in this cell."]}, "run_times": {"this_property": ["Our DFT code, r²SCAN+U single point with density of states (25 atoms, 60 k-points, 540-point k-mesh for the density of states, spin-polarised): 2.6 min on 16 vCPUs (AMD EPYC)."]}}